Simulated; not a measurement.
{"formula": "SrCaAu2Zn2", "space_group": "P-3m1", "property": "orbital make-up of the electronic states", "method": {"name": "r²SCAN, with Löwdin's projections of the states", "program": "our DFT code", "known_error": "In our tests on 61 crystals, our DFT code and VASP agreed within 0.05 eV on a centre and 1 point on a share nine times in ten, but another choice of orbitals often changes a share by 10 to 60% of itself, and typically moves a centre by 0.1 eV, or by 0.3 for an early metal's d and 0.7 for a metal's p."}, "notes": ["Our DFT code projects the states on free atoms' orbitals, made orthogonal by Löwdin's method, and our own script averages over energy, so counts and shares are approximate.", "A shell's centre is the mean energy of the middle 80% of its filled states, over all its element's atoms, and its marks are the means around their 10% and 90% points. Its count includes its share of the bonds, so a formally empty shell has one too.", "In our tests against measurement (in arXiv:1505.05245 and arXiv:2007.11150), r²SCAN put the d states of Zn and Cd 1.6 to 3.2 eV too high.", "Energies are from the Fermi level, and states are counted down to −12 eV, or −17 for Zn 3d. A shell may have gaps between its marks, so its centre is a mean and needn't be a level. Weight in a distant band can pull a mark far out, and the centre too.", "Densities of states are of both spins, and are converged to about 5%, except beside narrow peaks and in dips. Those at the Fermi level are averaged over about 0.1 eV, so beside a steep edge they take in its tail.", "The empty d shells of Sr and Ca are projected on for the shares, and not for the counts.", "The d shells of Sr and Ca are wide enough to take in part of the neighbours' states, so their weight at the Fermi level can be too high.", "These states are calculated without spin–orbit coupling, which would split Au 5d."], "caution": "Some of these results are doubtful; see the notes after them.", "values": {"filled_shells": {"Au 5d": {"electrons_per_atom": 9.8, "centre_eV": -4.8, "lower_mark_eV": -5.8, "upper_mark_eV": -4.3}, "Zn 3d": {"electrons_per_atom": 10.0, "centre_eV": -7.54, "lower_mark_eV": -7.7, "upper_mark_eV": -7.1}}, "states_at_the_fermi_level_per_eV_per_atom": 0.52, "mean_states_per_eV_per_atom_in_ranges_from_the_fermi_level": {"−1.5 to 0 eV": 0.34, "−0.3 to 0 eV": 0.5, "0 to 0.3 eV": 0.56, "0 to 1.5 eV": 0.55}, "shares_at_the_fermi_level_percent": {"Sr 4d": 22, "Ca 3d": 16, "Au 5d": 3, "the rest": 59}, "states_at_the_fermi_level_per_eV_per_atom_of_its_element": {"Sr 4d": 0.68, "Ca 3d": 0.52, "Au 5d": 0.046, "Zn 3d": 0.005}}, "structure": {"cell": {"a": 4.512, "c": 7.964}, "sites": [["Sr", "1a", 0, 0, 0], ["Ca", "1b", 0, 0, 0.5], ["Au", "2d", "1/3", "2/3", 0.2745], ["Zn", "2d", "1/3", "2/3", 0.7241]], "relaxed_in": "r²SCAN", "starting_structure": "a calculated one from the Alexandria database"}, "ground_state": {"method": "r²SCAN", "program": "our DFT code", "energy_above_hull_meV_per_atom": 9, "magnetic_order": "none"}, "notes_on_the_results": {"notes": ["Within 1.5 eV of the Fermi level the density of states, per eV and atom and averaged over about 0.1 eV, is highest (0.67) at +0.55 eV. Within 1.5 eV of the Fermi level it is lowest (0.22) at the lower end of that range.", "The rest of the states lies in shells that aren't named, such as most elements' outer s, or in no orbital, as between the atoms. At the Fermi level it is so large that the named shells are a poor description. Most metals' empty p shells aren't projected on, so their neighbours' counts and shares take in part of that weight."]}, "run_times": {"this_property": ["Our DFT code, r²SCAN single point with density of states, 2 runs (6 atoms, 405 k-points, 2,601-point k-mesh for the density of states): 12 to 14 s each on 16 vCPUs (AMD EPYC).", "Of these, the runs added for the analysis of the shells (methods run: r²SCAN) used 3.2 vCPU-minutes.", "Of these, the runs added for the analysis of the Fermi level (methods run: r²SCAN) used 3.7 vCPU-minutes.", "A calculation may also rest on runs that weren't added for it."]}}